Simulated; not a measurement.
{"formula": "Sc2GaF9", "space_group": "P-3m1", "property": "Seebeck coefficient against doping and temperature", "of": {"carriers": "holes"}, "method": {"name": "Boltzmann equation at a constant relaxation time, on r²SCAN's bands with spin–orbit coupling", "program": "The DFT code and BoltzTraP2 26.3.1", "known_error": "In our only tests with gaps over 1 eV in r²SCAN, on three oxides and TiCoSb, whose gaps reach 2.2 eV, it fell short of all 14 measured coefficients, typically by a third."}, "notes": ["BoltzTraP2 interpolated the bands from 208 k-points that symmetry leaves distinct, and misses further points near the edges by about 1 meV.", "Each mass is that of one parabolic band with as many holes and the same conductivity or Seebeck coefficient.", "The values without an axis are for grains of all orientations side by side.", "While one sign of carrier conducts, the coefficient depends on how the relaxation time changes with energy, and not on its length. The second set of values has scattering in proportion to the density of states, which in doped crystals missed measurements by more, nearly always falling short, and sometimes had the wrong sign.", "Doping only moves the Fermi level in the static crystal's bands, which is crude at 10²¹ per cm³. Phonon drag and polarons are left out, and whether the crystal can be so doped or so heated isn't calculated.", "The remaining notes are on the crystal's structure and ground state.", "The gap of a halide in r²SCAN is typically 25 to 35% too narrow, by our tests."], "caution": "Some of these results are doubtful; see the notes after them.", "values": {"net_doping_per_cm3": [1e+18, 1e+19, 1e+20, 1e+21], "seebeck_coefficient_microvolt_per_K": {"300 K": [816, 618, 419, 221], "600 K": [868, 669, 471, 272], "900 K": [898, 700, 502, 303]}, "seebeck_coefficient_with_scattering_by_density_of_states_microvolt_per_K": {"300 K": [797, 599, 401, 210], "600 K": [858, 660, 461, 263], "900 K": [888, 689, 491, 292]}, "seebeck_coefficient_by_axis_microvolt_per_K": {"a": {"300 K": [816, 618, 420, 222], "600 K": [870, 671, 473, 274], "900 K": [900, 702, 504, 305]}, "c": {"300 K": [815, 616, 418, 220], "600 K": [863, 665, 467, 268], "900 K": [893, 695, 497, 298]}}, "conductivity_over_relaxation_time_1e18_per_ohm_m_s": {"300 K": [0.007, 0.07, 0.7, 7.0], "600 K": [0.0063, 0.063, 0.63, 6.2], "900 K": [0.0056, 0.056, 0.56, 5.6]}, "conductivity_over_relaxation_time_by_axis_1e18_per_ohm_m_s": {"a": {"300 K": [0.007, 0.07, 0.7, 7.0], "600 K": [0.0064, 0.064, 0.64, 6.3], "900 K": [0.0058, 0.058, 0.58, 5.7]}, "c": {"300 K": [0.007, 0.07, 0.7, 6.9], "600 K": [0.0062, 0.062, 0.62, 6.1], "900 K": [0.0054, 0.054, 0.54, 5.3]}}, "fermi_level_below_the_valence_band_top_eV": {"300 K": [-0.18, -0.12, -0.06, 0.0], "600 K": [-0.42, -0.3, -0.18, -0.05], "900 K": [-0.66, -0.48, -0.3, -0.12]}, "conductivity_mass_in_electron_masses": {"300 K": [4.0, 4.0, 4.0, 4.0], "600 K": [4.5, 4.5, 4.5, 4.5], "900 K": [5.0, 5.0, 5.0, 5.1]}, "seebeck_mass_in_electron_masses": {"300 K": [12, 12, 12, 12], "600 K": [9.1, 9.1, 9.0, 8.7], "900 K": [7.7, 7.7, 7.7, 7.5]}, "highest_power_factor_over_relaxation_time_1e10_W_per_m_K2_s": {"300 K": 34, "600 K": 46, "900 K": 51}, "doping_at_that_power_factor_per_cm3": {"300 K": 1e+21, "600 K": 1e+21, "900 K": 1e+21}, "seebeck_coefficient_at_that_power_factor_microvolt_per_K": {"300 K": 221, "600 K": 272, "900 K": 303}, "gap_of_these_bands_eV": 7.22}, "structure": {"cell": {"a": 5.568, "c": 6.831}, "sites": [["Sc", "2d", "1/3", "2/3", 0.3244], ["Ga", "1a", 0, 0, 0], ["F", "3f", 0.5, 0, 0.5], ["F", "6i", 0.1603, 0.8397, 0.1582]], "relaxed_in": "r²SCAN", "starting_structure": "a calculated one, made by putting other elements into a structure from the Materials Project or the Crystallography Open Database and relaxing it with the learned potential PET-OMat"}, "ground_state": {"method": "r²SCAN", "program": "dft", "energy_above_hull_meV_per_atom": 5, "magnetic_order": "none"}, "notes_on_the_results": {"notes": ["The bands have a gap of 7.22 eV, against a gap of 7.23 eV without spin–orbit coupling.", "Within 0.3 eV of their top, the valence bands have maxima at A (one valley, shared by 2 bands), at A (one valley, 0.03 eV lower), at a point near k = (0, 0, 0.08) (2 valleys, 0.22 eV lower) and at Γ (one valley, 0.28 eV lower). Here k is in the reciprocal axes of the conventional cell. Valleys with a barrier of under 15 meV between them count as one.", "The highest power factor is sought among the dopings of 10¹⁷ to 10²¹ per cm³ that give the coefficient the carriers' own sign, and leave the Fermi level within 0.5 eV of the gap. At 300, 600 and 900 K it is still rising at one of those limits."]}, "run_times": {"this_property": ["r²SCAN+SOC single point with band energies, 2 runs (12 atoms, 4×4×4 k-mesh): 11 s (bands at 38 k-points) and 37 s (bands at 206 k-points) on 16 vCPUs (Intel Xeon).", "BoltzTraP2, band interpolation and Boltzmann transport (12 atoms, 22 bands, 208 irreducible k-points): 7 s on 4 vCPUs (AMD EPYC).", "BoltzTraP2, band interpolation and search for valleys (12 atoms, 22 bands, 208 irreducible k-points): 3 s on 4 vCPUs (AMD EPYC).", "Together these used 13 vCPU-minutes."]}}